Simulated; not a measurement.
{"formula": "La3Ni3Al2", "space_group": "Pnma", "property": "relaxed structure and formation energy", "method": {"name": "r²SCAN", "program": "dft", "known_error": "On alloys and other crystals with few anions or none in our tests, it missed measured formation enthalpies by 0.05 eV per atom and volumes by 1.5% on average. Its competing phases and elements may have used any of our builds. Put on one zero, their energies agreed within 0.13 meV per atom in nine of ten, but about one magnetic run in fifty ended in another state."}, "notes": ["A learned potential took the relaxation's first steps, and DFT finished it. No distortion of lower symmetry was looked for, except any that an order of spins or orbitals brings, so the crystal may be unstable against one.", "The hull is built from a list of measured and predicted phases of these elements, in the same method. Most of those were relaxed by a learned potential and then loosely by DFT, which in a few left the potential's cell as it was.", "In our tests the cohesive energies of 22 transition metals missed by 0.4 eV per atom on average, and a compound carries its elements' errors in proportion.", "The states at the Fermi level are averaged over about 0.1 eV.", "A label such as La1 counts that element's sites, in the structure's order.", "The formation energy is relative to double hcp La, ferromagnetic fcc Ni and fcc Al.", "Our list of phases has no other structure of this formula, so none was compared."], "structure": {"cell": {"a": 7.793, "b": 13.818, "c": 6.466}, "sites": [["La", "4c", 0.1064, 0.25, 0.1197], ["La", "8d", 0.031, 0.6054, 0.3454], ["Ni", "4c", 0.2701, 0.25, 0.5491], ["Ni", "8d", 0.1158, 0.0473, 0.0996], ["Al", "8d", 0.1861, 0.5831, 0.8663]], "relaxed_in": "r²SCAN", "before_relaxation": {"source": "a calculated one from the Alexandria database", "space_group": "Pnma", "cell": {"a": 7.803, "b": 13.977, "c": 6.446}, "sites": [["La", "4c", 0.1058, 0.25, 0.126], ["La", "8d", 0.0344, 0.6057, 0.3458], ["Ni", "4c", 0.2673, 0.25, 0.5546], ["Ni", "8d", 0.1172, 0.0484, 0.0954], ["Al", "8d", 0.1864, 0.5839, 0.8666]]}}, "values": {"formation_energy_eV_per_atom": -0.453, "energy_above_hull_meV_per_atom": 12, "cohesive_energy_eV_per_atom": 4.57, "band_gap_eV": 0.0, "states_at_fermi_level_per_eV_per_atom": 0.73, "unenhanced_sommerfeld_coefficient_mJ_per_K2_per_mol_of_atoms": 1.71, "density_g_per_cm3": 6.17, "volume_Å3_per_atom": 21.76, "magnetic_order": "none", "dimensions_of_bonding": 3, "is_polar": false, "nearest_neighbours_Å": {"Ni–Al": 2.37, "La–Ni": 2.72}, "neighbours": {"La1": "4 Ni (2 at 2.80, 1 at 2.84 and 1 at 3.06 Å), 4 Al at 3.24 Å and 4 La (2 at 3.77 and 2 at 3.89 Å)", "La2": "5 Ni (1 at 2.72 and 4 at 3.16 to 3.31 Å), 5 Al at 3.29 to 3.59 Å and 7 La at 3.57 to 4.14 Å [2 more Ni at 3.85 to 3.88 Å]", "Ni1": "2 Al at 2.61 Å and 6 La at 2.84 to 3.17 Å", "Ni2": "3 Al (1 at 2.37 and 2 at 2.41 Å), 1 Ni at 2.57 Å and 4 La (2 at 2.72 to 2.80 and 2 at 3.20 to 3.31 Å)", "Al": "4 Ni (1 at 2.37, 2 at 2.41 and 1 at 2.61 Å) and 6 La at 3.24 to 3.42 Å"}, "lowest_mixture_of_other_formulas": [{"formula": "LaNiAl", "space_group": "C2/m", "share_of_atoms": 0.75, "formation_energy_eV_per_atom": -0.532, "structure_is_from": "OQMD"}, {"formula": "LaNi", "space_group": "Cmcm", "share_of_atoms": 0.25, "formation_energy_eV_per_atom": -0.264, "structure_is_from": "the Materials Project"}], "energy_above_that_mixture_meV_per_atom": 12}, "notes_on_the_results": {"notes": ["No lower state came from starting with parallel spins."]}, "run_times": {"relaxation_and_ground_state": ["The learned potential PET-OMat, first guess at the structure, which DFT may not use (32 atoms): 7 s on 4 vCPUs (AMD EPYC).", "r²SCAN single point, 5 runs (32 atoms): from 17 s (48 k-points, light settings) to 50 s (48 k-points, spin-polarised, light settings) on 16 vCPUs, summing to 2.7 min.", "r²SCAN relaxation (32 atoms, 60 k-points, 6 steps): 72 s on 16 vCPUs (Intel Xeon).", "r²SCAN single point with band energies (32 atoms, 90 k-points, bands at 87 k-points): 62 s on 16 vCPUs (AMD EPYC).", "Together these used 79 vCPU-minutes."]}}